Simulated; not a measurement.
{"material": "amorphous SiO₂/largely crystalline HfO₂ with an oxide layer of Ce, at 10.9×10¹⁴ cations/cm²", "family": "thinner and thicker dipole layers between amorphous silica and largely crystalline hafnia", "design": {"dopant": "Ce", "codopant": null, "share": 50, "cations": 12}, "added_cations_1e14_per_cm2": {"Ce": 10.88}, "method": "Learned potentials made this structure. NEP89 quenched the two films, and PET-MAD relaxed them, and then, with every mass set to 25 u, melted the middle of the stack at 5000 K, held it at 3200 K for 4.5 ps, cooled it to 1400 K in 9 ps and then to 100 K, and relaxed it. r²SCAN at 500 eV (PAW, Γ point, dipole correction) then relaxed it for up to 12 steps, towards 0.12 eV/Å. Atoms tagged 0 stayed where the potentials put them, and those tagged 2 moved as one body. The undoped stacks' and crystalline oxides' values were calculated beforehand in the DFT code, with the same PAW files. A threshold shift is the vacuum step of a blank, which is the same stack with a layer of HfO₂, less this stack's. The blank's layer has as many cations as this one. What HSE06 adds to the blank is taken from a blank with eight. No cell was tested for whether bonds still join the silica to the hafnia.", "check_against_measurements": "At this dose the method failed its check. With La, Al and Y, mean shifts from the blank were 0.37 V off, where predicting no shift gives 0.29, though the three came out in the measured order. From the stack with no layer, which wasn't the check's zero, they were 0.20 V off. The measured values were interpolated or scaled from other doses, and the other elements and quantities are unchecked at this one. No measured shift was compared for Ce.", "limits": "There is no silicon channel, gate metal or fixed charge, and the layer was put at the interface by hand. The potentials have no explicit long-range electrostatics. PET-MAD's energies favour large dipoles more than r²SCAN's do, so it probably exaggerates differences between layers. The slab's free faces can set its gap. The melt's height is fixed by an assumed volume for each oxide, which the added thickness mostly repeats.", "note": "This is one small glass. Its step scatters from glass to glass by 0.6 to 1.2 V, depending on the layer, so only the mean of many is a prediction. A state's shares are as the DFT code divides it among the atoms, and another division would give other shares.", "zero_of_the_shifts": "The blank only adds HfO₂ to HfO₂, which should shift nothing, yet its vacuum step lies 0.41 ± 0.05 V from that of the stack with no layer, for an unknown cause. So the zero of these shifts is unsure by about that much, and those from the blank were mostly more negative than the measured ones.", "threshold_shift_of_all_cells_V": {"mean": -0.742, "standard_error": 0.063, "cells": 125, "mean_from_the_stack_with_no_layer": -0.341}, "r2SCAN": {"vacuum_step_hafnia_less_silica_eV": -0.043, "slab_gap_eV": 0.691, "highest_filled_state_shares": {"Si": 0.0, "O": 0.95, "Hf": 0.04, "Ce": 0.0}, "lowest_empty_state_shares": {"Si": 0.0, "O": 0.03, "Hf": 0.0, "Ce": 0.97}, "threshold_shift_V": -1.62, "largest_force_left_eV_per_angstrom": 0.106, "dopants": {"Ce": {"effective_coordination_number": 4.96, "oxygen_bond_angstrom": 2.224, "share_of_its_oxygens_on_Si": 0.37, "share_of_its_oxygens_on_Hf": 0.41}}, "Si_O_Si_bridges": 41, "oxygens_on_one_Si": 14, "O_O_bonds": 0}, "structure_from_the_learned_potentials": {"cell_angstrom": [10.5, 10.5, 31.0], "elements": "Si O O Si O O O O O O O O O O Si O O O O Si O Si O Si O O O Si O O Si O Si Si O O O O O Si O O Si Si Si Si Si O O O O O O Si Si O O O Si Si Si Si O O O O O O Si Si O O O O O Hf O O Hf Hf O O O Hf Hf O Hf O Hf O O Hf O O O O O O O O O O Hf Hf O Hf O Hf Hf Hf O O Hf O O O O O O O O Hf O O O O O O Hf O O Hf O Hf Hf O Hf O Hf Hf Hf O O O O Ce O O O O Ce O Ce O O Ce Ce Ce Ce O O Ce O O O Ce Ce O Ce Ce O O O O O O O O O O", "tags": "011000001100101101111111010100100110011011101011111001101100001100000110122221121212221222111222221221211121111121112211121121211222111122212122111111111111111111111111111111111111", "positions_angstrom": [[5.218, 5.362, 7.951], [2.602, 8.205, 11.895], [8.695, 3.342, 9.398], [4.324, 3.213, 6.062], [1.137, 1.319, 5.878], [6.629, 0.207, 6.08], [0.399, 10.289, 8.032], [4.559, 6.758, 7.392], [2.838, 3.345, 10.147], [2.003, 2.024, 12.289], [2.836, 3.386, 5.42], [2.194, 7.564, 6.608], [0.974, 8.447, 9.88], [7.838, 1.337, 8.197], [1.476, 3.107, 9.317], [8.942, 5.826, 10.176], [4.456, 1.588, 6.191], [8.954, 9.195, 9.571], [8.137, 6.731, 12.956], [8.65, 2.455, 13.22], [5.582, 5.68, 9.481], [4.768, 9.527, 9.303], [6.339, 8.915, 9.521], [4.119, 8.705, 12.082], [0.028, 6.51, 5.459], [7.655, 0.824, 10.53], [10.154, 7.907, 7.613], [1.147, 8.697, 11.469], [5.563, 3.87, 5.186], [4.366, 4.037, 7.484], [0.641, 2.646, 16.971], [4.326, 9.26, 6.239], [7.028, 4.199, 5.888], [9.47, 4.755, 9.083], [0.09, 7.772, 12.239], [3.38, 8.829, 8.604], [7.637, 2.713, 6.096], [0.806, 10.254, 11.783], [4.462, 3.068, 12.157], [1.472, 2.885, 6.156], [10.488, 6.107, 14.324], [7.455, 9.149, 11.829], [8.73, 1.023, 16.021], [0.607, 7.782, 6.29], [2.866, 3.342, 11.794], [0.201, 0.11, 6.41], [7.623, 9.705, 10.348], [4.361, 9.817, 10.838], [8.315, 1.381, 14.417], [2.035, 4.62, 12.322], [0.459, 3.343, 18.425], [1.792, 2.91, 7.748], [9.182, 0.542, 6.099], [5.998, 3.405, 11.693], [7.606, 2.152, 9.561], [9.522, 5.233, 7.509], [6.275, 2.9, 10.15], [0.725, 1.827, 10.025], [10.381, 8.952, 8.845], [7.81, 1.194, 6.596], [5.103, 0.162, 6.632], [3.623, 8.076, 7.178], [0.519, 4.419, 9.528], [9.25, 3.878, 13.623], [5.194, 0.178, 8.24], [0.514, 9.245, 5.575], [6.644, 5.122, 7.183], [0.252, 3.848, 5.683], [9.777, 5.136, 5.922], [0.702, 1.356, 11.591], [1.118, 3.959, 16.134], [8.309, 4.967, 5.2], [5.347, 1.988, 19.972], [5.437, 8.405, 23.99], [5.438, 5.686, 23.805], [1.94, 6.941, 25.387], [1.94, 5.687, 23.805], [7.123, 1.791, 21.825], [5.464, 5.947, 21.689], [5.435, 1.685, 25.378], [7.895, 5.751, 17.816], [3.685, 0.392, 25.743], [5.625, 7.196, 16.215], [7.186, 9.523, 24.275], [0.188, 4.278, 24.293], [1.934, 3.16, 23.996], [1.974, 0.654, 21.678], [7.184, 2.832, 25.813], [8.934, 1.685, 25.381], [8.937, 3.164, 24.0], [1.96, 4.612, 20.161], [1.924, 5.968, 21.678], [1.968, 2.104, 20.232], [7.186, 8.087, 25.809], [1.93, 0.437, 23.792], [8.941, 5.691, 23.811], [8.934, 0.438, 23.792], [1.939, 8.407, 23.989], [7.152, 9.786, 22.158], [0.185, 2.832, 25.814], [5.435, 0.434, 23.791], [3.763, 6.253, 18.125], [3.687, 4.275, 24.285], [0.151, 3.19, 20.478], [0.164, 1.767, 21.948], [9.0, 7.462, 17.897], [3.689, 8.089, 25.808], [0.182, 8.58, 20.456], [3.678, 3.233, 20.453], [8.905, 0.695, 21.686], [7.221, 7.083, 21.885], [0.223, 4.532, 22.129], [5.438, 6.939, 25.388], [3.101, 8.771, 17.728], [0.236, 9.774, 22.149], [4.772, 0.234, 17.751], [7.184, 0.391, 25.748], [3.69, 5.644, 25.76], [1.737, 7.189, 19.941], [7.313, 8.57, 18.233], [4.345, 9.546, 13.417], [3.688, 9.524, 24.271], [7.189, 4.532, 22.132], [8.947, 4.523, 20.245], [7.188, 5.644, 25.765], [1.82, 9.848, 20.081], [8.938, 8.41, 23.997], [3.654, 9.804, 22.08], [7.206, 8.568, 20.44], [5.438, 3.159, 23.994], [0.195, 5.644, 25.768], [1.934, 1.685, 25.38], [3.676, 4.537, 22.129], [5.386, 0.612, 21.649], [7.264, 3.252, 20.386], [6.998, 9.088, 14.655], [0.189, 9.525, 24.273], [0.182, 0.39, 25.748], [8.94, 6.942, 25.394], [8.945, 5.908, 21.679], [7.187, 4.278, 24.29], [0.162, 7.074, 21.907], [3.685, 2.833, 25.809], [0.192, 8.088, 25.807], [5.151, 7.456, 12.061], [1.442, 9.681, 16.99], [1.537, 1.333, 16.893], [8.918, 9.754, 20.301], [5.46, 0.852, 15.172], [7.1, 2.503, 12.583], [6.154, 0.22, 13.465], [6.348, 4.915, 12.055], [1.956, 5.219, 17.987], [0.006, 8.753, 18.326], [5.468, 4.579, 20.216], [10.475, 5.485, 12.43], [5.387, 2.144, 17.582], [5.998, 9.413, 16.676], [6.571, 6.687, 14.392], [5.519, 9.713, 20.172], [5.686, 7.127, 19.887], [6.891, 6.678, 10.931], [8.969, 7.248, 19.975], [3.704, 7.034, 21.673], [3.794, 3.542, 18.268], [9.701, 8.436, 14.326], [9.279, 4.955, 15.901], [0.034, 6.113, 17.378], [3.626, 8.445, 19.88], [5.819, 5.669, 18.093], [7.178, 4.926, 15.318], [1.03, 8.63, 15.069], [8.642, 7.27, 15.809], [9.763, 1.791, 12.221], [9.586, 2.372, 16.421], [3.741, 1.818, 21.953], [6.844, 3.416, 18.302], [7.414, 0.83, 16.911], [9.65, 10.211, 15.939], [8.948, 2.038, 20.101]]}, "structure_after_r2SCAN": {"cell_angstrom": [10.5, 10.5, 31.0], "elements": "Si O O Si O O O O O O O O O O Si O O O O Si O Si O Si O O O Si O O Si O Si Si O O O O O Si O O Si Si Si Si Si O O O O O O Si Si O O O Si Si Si Si O O O O O O Si Si O O O O O Hf O O Hf Hf O O O Hf Hf O Hf O Hf O O Hf O O O O O O O O O O Hf Hf O Hf O Hf Hf Hf O O Hf O O O O O O O O Hf O O O O O O Hf O O Hf O Hf Hf O Hf O Hf Hf Hf O O O O Ce O O O O Ce O Ce O O Ce Ce Ce Ce O O Ce O O O Ce Ce O Ce Ce O O O O O O O O O O", "tags": "011000001100101101111111010100100110011011101011111001101100001100000110122221121212221222111222221221211121111121112211121121211222111122212122111111111111111111111111111111111111", "positions_angstrom": [[5.218, 5.362, 7.951], [2.628, 8.138, 11.834], [8.69, 3.329, 9.406], [4.324, 3.213, 6.062], [1.137, 1.319, 5.878], [6.629, 0.207, 6.08], [0.399, 10.289, 8.032], [4.559, 6.758, 7.392], [2.846, 3.298, 10.15], [1.996, 1.97, 12.284], [2.836, 3.386, 5.42], [2.194, 7.564, 6.608], [0.982, 8.423, 9.856], [7.838, 1.337, 8.197], [1.485, 3.068, 9.319], [8.945, 5.811, 10.139], [4.456, 1.588, 6.191], [8.959, 9.193, 9.574], [8.151, 6.666, 12.843], [8.645, 2.367, 13.177], [5.586, 5.664, 9.48], [4.778, 9.512, 9.292], [6.347, 8.9, 9.514], [4.121, 8.684, 12.068], [0.028, 6.51, 5.459], [7.618, 0.806, 10.516], [10.154, 7.907, 7.613], [1.16, 8.636, 11.445], [5.563, 3.87, 5.186], [4.366, 4.037, 7.484], [0.712, 2.548, 16.833], [4.326, 9.26, 6.239], [7.028, 4.199, 5.888], [9.48, 4.729, 9.072], [0.116, 7.684, 12.197], [3.38, 8.829, 8.604], [7.637, 2.713, 6.096], [0.814, 10.19, 11.785], [4.456, 3.017, 12.168], [1.472, 2.885, 6.156], [10.456, 6.004, 14.277], [7.488, 9.127, 11.823], [8.765, 0.89, 15.951], [0.607, 7.782, 6.29], [2.867, 3.286, 11.795], [0.201, 0.11, 6.41], [7.624, 9.692, 10.342], [4.379, 9.802, 10.828], [8.347, 1.253, 14.344], [2.044, 4.565, 12.322], [0.54, 3.235, 18.289], [1.792, 2.91, 7.748], [9.182, 0.542, 6.099], [5.99, 3.376, 11.709], [7.592, 2.143, 9.562], [9.522, 5.233, 7.509], [6.268, 2.9, 10.156], [0.747, 1.772, 10.006], [10.381, 8.952, 8.845], [7.81, 1.194, 6.596], [5.103, 0.162, 6.632], [3.623, 8.076, 7.178], [0.517, 4.374, 9.544], [9.229, 3.785, 13.593], [5.194, 0.178, 8.24], [0.514, 9.245, 5.575], [6.644, 5.122, 7.183], [0.252, 3.848, 5.683], [9.777, 5.136, 5.922], [0.71, 1.291, 11.569], [1.136, 3.867, 15.994], [8.309, 4.967, 5.2], [5.492, 1.882, 19.819], [5.558, 8.258, 23.845], [5.559, 5.538, 23.661], [2.061, 6.793, 25.243], [2.06, 5.539, 23.661], [7.244, 1.656, 21.695], [5.59, 5.806, 21.574], [5.556, 1.538, 25.234], [7.99, 5.656, 17.725], [3.806, 0.244, 25.599], [5.607, 7.039, 16.161], [7.307, 9.375, 24.131], [0.308, 4.13, 24.148], [2.055, 3.013, 23.852], [2.102, 0.5, 21.525], [7.304, 2.685, 25.668], [9.055, 1.538, 25.237], [9.058, 3.016, 23.856], [2.077, 4.459, 20.022], [2.023, 5.819, 21.552], [2.101, 1.955, 20.067], [7.307, 7.939, 25.665], [2.051, 0.289, 23.648], [9.062, 5.544, 23.667], [9.054, 0.291, 23.648], [2.06, 8.26, 23.844], [7.266, 9.652, 22.006], [0.305, 2.684, 25.67], [5.556, 0.287, 23.647], [3.815, 6.225, 18.127], [3.808, 4.128, 24.141], [0.268, 3.042, 20.354], [0.298, 1.626, 21.803], [9.059, 7.39, 17.794], [3.809, 7.941, 25.664], [0.296, 8.437, 20.319], [3.799, 3.1, 20.323], [9.031, 0.552, 21.55], [7.339, 6.947, 21.763], [0.353, 4.396, 21.978], [5.558, 6.791, 25.244], [3.31, 8.667, 17.448], [0.366, 9.638, 21.985], [4.783, 0.186, 17.683], [7.304, 0.243, 25.604], [3.811, 5.496, 25.616], [1.811, 7.022, 19.785], [7.376, 8.481, 18.105], [4.279, 9.553, 13.392], [3.809, 9.376, 24.127], [7.302, 4.391, 21.982], [9.066, 4.383, 20.117], [7.309, 5.496, 25.621], [1.949, 9.686, 19.9], [9.059, 8.262, 23.853], [3.773, 9.661, 21.913], [7.314, 8.435, 20.329], [5.558, 3.012, 23.849], [0.316, 5.497, 25.624], [2.054, 1.538, 25.236], [3.796, 4.392, 21.97], [5.512, 0.476, 21.506], [7.383, 3.11, 20.265], [6.918, 8.956, 14.634], [0.31, 9.378, 24.129], [0.303, 0.243, 25.604], [9.061, 6.794, 25.249], [9.061, 5.767, 21.552], [7.307, 4.13, 24.146], [0.271, 6.943, 21.774], [3.806, 2.685, 25.665], [0.313, 7.94, 25.663], [5.195, 7.471, 12.07], [1.582, 9.579, 16.897], [1.618, 1.25, 16.729], [9.033, 9.611, 20.158], [5.463, 0.848, 15.124], [7.091, 2.445, 12.569], [6.163, 0.125, 13.466], [6.312, 4.886, 12.091], [2.031, 5.159, 17.912], [0.123, 8.616, 18.17], [5.594, 4.445, 20.088], [10.462, 5.394, 12.431], [5.499, 2.068, 17.415], [5.898, 9.253, 16.693], [6.577, 6.572, 14.37], [5.626, 9.57, 20.015], [5.815, 6.982, 19.752], [6.929, 6.649, 10.929], [9.073, 7.117, 19.834], [3.812, 6.882, 21.512], [3.951, 3.56, 18.089], [9.718, 8.355, 14.285], [9.258, 4.795, 15.968], [0.071, 6.014, 17.255], [3.742, 8.274, 19.752], [5.856, 5.507, 18.024], [7.157, 4.782, 15.29], [1.058, 8.496, 15.012], [8.612, 7.151, 15.702], [9.751, 1.728, 12.154], [9.633, 2.236, 16.34], [3.87, 1.683, 21.793], [6.964, 3.338, 18.144], [7.441, 0.688, 16.822], [9.69, 10.086, 15.843], [9.065, 1.898, 19.97]]}, "run_times": ["melt and quench of 2 cells with the learned potential PET-MAD, 64 runs (180 atoms): 2,544 to 5,465 s each on 4 vCPUs (AMD EPYC, Intel Xeon).", "r²SCAN relaxation, 127 runs (180 atoms): 558 to 12,392 s each on 16 vCPUs (AMD EPYC, Intel Xeon).", "HSE06 single point, 4 runs (180 atoms): 775 to 987 s each on 16 vCPUs (AMD EPYC, Intel Xeon)."]}